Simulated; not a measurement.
{"formula": "YNbO4", "space_group": "I4_1/a", "property": "point defect", "of": {"defect": "Co on Nb's site"}, "method": {"name": "HSE06 supercell at one k-point, with the atoms held where r²SCAN left them after a search in PBEsol, and corrected for its size", "program": "VASP 6.6.1, with our DFT code for the band gap and the permittivities, and pydefect 0.10.1 for the correction", "known_error": "Twelve levels of V to Ni in five semiconductors, none an oxide or halide, lay 0.2 eV too near the valence band on average and up to 0.75."}, "notes": ["Charges from +4 to −4 were calculated, in a supercell of 60 atoms whose images lie 9.9 Å apart. There, at one mean-value k-point, away from Γ, VASP relaxed 46 defect structures with PBEsol, and then, with r²SCAN, the best at each charge that the defect held. A relaxation stops, often at its first step in the second functional, once it is predicted to gain under 4 meV more in the first or 8 meV in the second, and that gain is counted. One that runs out of steps may have up to 50 meV left. The size correction (after Kumagai and Oba) uses a static permittivity of 14 to 21 by axis.", "The remaining notes are on the crystal's structure and ground state.", "A measured crystal that otherwise matches it is reported with a distortion to a lower symmetry, which the calculated one lacks.", "In a wide-gap oxide of Ti, V, Nb, Ta, Mo or W, the gap in r²SCAN is typically 0 to 15% below the measured edge of absorption, by our tests."], "caution": "Some of these results are doubtful; see the notes after them.", "values": {"stable_charges": null, "transition_levels": null}, "structure": {"origin_choice": 2, "cell": {"a": 5.198, "c": 10.983}, "sites": [["Y", "4a", 0, 0.25, 0.125], ["Nb", "4b", 0, 0.25, 0.625], ["O", "16f", 0.1774, 0, 0.2853]], "relaxed_in": "r²SCAN", "starting_structure": "a calculated one from the Materials Project"}, "ground_state": {"method": "r²SCAN", "program": "our DFT code", "energy_above_hull_meV_per_atom": 0, "magnetic_order": "none"}, "notes_on_the_results": {"notes": ["VASP then ran HSE06 on nine of the defect's structures and on the perfect cell, with the atoms held. Those are the states that were stable in r²SCAN or might become so, and the hybrid hasn't tested any other charge. The valence-band top is the perfect cell's highest level, moved by r²SCAN's step from its k-point to the true top, and the gap of 5.5 eV is HSE06's by our DFT code.", "Its levels in HSE06 aren't settled, since not every run finished soundly.", "Counting from the valence-band top, the study from r²SCAN's energies, in the same gap, has (+3/+2) at 0.73 eV; (+2/0) at 0.97 eV; (0/−1) at 1.48 eV; (−1/−2) at 2.57 eV; (−2/−3) at 3.26 eV; (−3/−4) at 5.24 eV. Not all of that study's levels are settled.", "These further numbers aren't settled. By HSE06's own states, at +3, +2, +1, 0, −1, −2, −3 and −4, (+3/+2) lies 0.43 eV above the valence-band top, (+2/−1) lies 1.01 eV above the valence-band top, (−1/−2) lies 1.88 eV above the valence-band top, (−2/−3) lies 2.62 eV below the conduction-band bottom and (−3/−4) lies 0.87 eV below the conduction-band bottom.", "Another form of this crystal is 3 meV per atom lower, so this one may be unstable to a distortion that this supercell can't hold."]}, "run_times": {"this_property": ["Our DFT code, r²SCAN single point (12 atoms, 75 k-points): 5 s on 4 vCPUs (AMD EPYC).", "Our DFT code, HSE06 single point with band energies (12 atoms, 32 k-points, bands at 3 k-points): 29 s on 16 vCPUs (AMD EPYC).", "Our DFT code, r²SCAN single point with band energies (12 atoms, 128 k-points, bands at 4 k-points): 8 s on 4 vCPUs (AMD EPYC).", "Our DFT code, r²SCAN DFPT Γ-point phonons, permittivity and Born charges with their ground state (12 atoms, 75 k-points, further k-points of its own for the field's response): 14 s on 16 vCPUs (AMD EPYC).", "pydefect, finite-size charge corrections, 61 runs: 2 to 5 s each on 4 vCPUs, summing to 2.4 min.", "Its runs, timed or not, include those on the perfect crystal, and the semilocal search for the defect's structures."]}}